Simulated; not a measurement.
{"formula": "KI", "space_group": "Fm-3m", "property": "an insulator's quasiparticle gap, with spin–orbit coupling", "method": {"name": "G₀W₀ with spin–orbit coupling, starting from the crystal as relaxed in r²SCAN+rVV10", "program": "dft", "run_in": "G₀W₀ with spin–orbit coupling", "as_run": ["G₀W₀ from r²SCAN, by the DFT code, on the structure that r²SCAN+rVV10 relaxed in the DFT code, with the screening's full dependence on frequency and without phonons. Each band edge is then moved as spin–orbit coupling moves it in r²SCAN."], "by_quantity": ["band gap, least direct gap: G₀W₀ from r²SCAN, plus r²SCAN's shift by spin–orbit coupling"], "in_general": "One step of many-body perturbation theory corrects the band edges, usually r²SCAN's. With elements beyond Ni, each then moves as spin–orbit coupling moves it in r²SCAN. Excitons and phonons are left out. On 23 heavy-atom crystals it missed measured gaps by 0.2 eV on average and 0.9 at worst, mostly too wide. Beyond those, CsF's was 0.8 too narrow. Copper's filled d levels make gaps about 1 eV too narrow, probably partly because our basis is incomplete. The DFT code calculates the quasiparticle levels, and r²SCAN's with and without the coupling. Our own scripts extrapolate the first in plane waves and k-points, interpolate them onto the crystal's denser bands, and add the coupling's effect.", "caveats": ["No parameter was fitted to measurement, but r²SCAN is G₀W₀'s usual start here because it came nearest to measured gaps in tests, which may have included this crystal."]}, "notes": ["G₀W₀ from r²SCAN, by the DFT code, on the structure that r²SCAN+rVV10 relaxed in the DFT code, with the screening's full dependence on frequency and without phonons. Each band edge is then moved as spin–orbit coupling moves it in r²SCAN."], "structure": {"cell": {"a": 7.006}, "sites": [["K", "4a", 0, 0, 0], ["I", "4b", 0.5, 0.5, 0.5]], "relaxed_in": "r²SCAN+rVV10", "starting_structure": "a measured one from the Crystallography Open Database"}, "values": {"band_gap_by_G₀W₀_plus_r²SCAN's_shift_by_spin–orbit_coupling_in_eV": 6.27, "least_direct_gap_by_G₀W₀_plus_r²SCAN's_shift_by_spin–orbit_coupling_in_eV": 6.27, "excess_of_the_least_direct_gap_over_the_band_gap_by_G₀W₀_plus_r²SCAN's_shift_by_spin–orbit_coupling_in_eV": 0}, "notes_on_the_results": {"notes": ["Band gap in G₀W₀, with spin–orbit coupling: 6.27 eV, direct, at Γ. Without the coupling the band gap is 6.58 eV. The steps and the error that follow are of that gap.", "In r²SCAN without rVV10, G₀W₀'s two edge states lie 4.68 eV apart. With bare exact exchange in place of r²SCAN's exchange and correlation they would lie 10.8 eV apart, so screening takes back 4.3 eV. The quasiparticles' weights Z are 0.82 at the top and 0.86 at the bottom.", "Convergence: 64 k-points, with the screening and the empty bands cut off at 100 eV, give an unconverged 6.45 eV. Extrapolating the mesh, from 27 and 64 points, changes that by 0.00 eV. Extrapolating the basis, by runs with harder PAW files and cutoffs of up to 400 eV on a coarser mesh, and by a remainder that is fitted to higher cutoffs in small cells, changes it by +0.13 eV. The numerical error is about ±0.05 eV, mostly from the basis."], "on_the_method": {"caveats": ["The numerical error is about ±0.05 eV, mostly from the basis."], "uncertainty_of_the_calculation": {"band gap": "0.05 eV"}}}, "run_times": {"this_calculation": ["G₀W₀@r²SCAN quasiparticle energies with their ground state, 6 runs (2 atoms): from 3 s (2×2×2 k-mesh, 208 bands, 100 eV screening cutoff) to 5.3 min (2×2×2 k-mesh, 1,574 bands, 400 eV screening cutoff) on 4 vCPUs (Intel Xeon), summing to 6.7 min.", "r²SCAN+rVV10 single point with band energies (2 atoms, 5×5×5 k-mesh, bands at 7 k-points): 7 s on 4 vCPUs (Intel Xeon).", "r²SCAN single point, 2 runs (2 atoms): 1 s (5×5×5 k-mesh) and 1 s (432 k-points) on 4 vCPUs (Intel Xeon).", "r²SCAN single point with band energies, 2 runs (2 atoms, 5×5×5 k-mesh): 2 s (bands at 2 k-points) and 7 s (bands at 47 k-points) on 4 vCPUs (Intel Xeon).", "r²SCAN+SOC single point with band energies (2 atoms, 5×5×5 k-mesh, with a search for the band edges over many further k-points): 20 s on 4 vCPUs (Intel Xeon).", "Together these used 29 vCPU-minutes."]}}